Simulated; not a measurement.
{"formula": "Na2SeF6", "space_group": "P-31m", "property": "electric field gradients and quadrupole couplings", "method": {"name": "r²SCAN", "program": "dft", "known_error": "In our tests on 74 crystals, 83 quadrupole couplings of various elements lay typically 10% from the measured ones, and within 25% four times in five, though small ones can be far off."}, "notes": ["The gradients are for atoms at rest. Vzz is the tensor's principal value of largest size. A coupling is the size of eQVzz/h, for the isotope's tabulated quadrupole moment Q (Stone, IAEA, INDC(NDS)-0833, 2021).", "The remaining notes are on the crystal's structure and ground state.", "The gap of a halide in r²SCAN is typically 25 to 35% too narrow, by our tests."], "structure": {"cell": {"a": 5.445, "c": 4.664}, "sites": [["Na", "2c", "1/3", "2/3", 0], ["Se", "1b", 0, 0, 0.5], ["F", "6k", 0.2952, 0, 0.2639]], "relaxed_in": "r²SCAN", "starting_structure": "a calculated one, made by putting other elements into a structure from the Materials Project or the Crystallography Open Database and relaxing it with the learned potential PET-OMat"}, "values": {"sites": {"Na": {"Vzz_1e21_V_per_m2": -0.058, "asymmetry": 0.0, "Vzz_axis": "along c", "isotope": "23Na", "quadrupole_coupling_size_MHz": 0.147, "highest_NQR_line_MHz": 0.074}, "Se": {"Vzz_1e21_V_per_m2": -0.51, "asymmetry": 0.0}, "F": {"Vzz_1e21_V_per_m2": 13.9, "asymmetry": 0.14}}}, "ground_state": {"method": "r²SCAN", "program": "dft", "energy_above_hull_meV_per_atom": 51, "magnetic_order": "none"}, "notes_on_the_results": {"notes": ["The remaining notes are on the crystal's structure and ground state.", "Another structure of this formula, one from OQMD in space group P4_2/mnm, lies 16 meV per atom below the crystal."]}, "run_times": {"this_property": ["r²SCAN single point with electric field gradients (9 atoms, 392 k-points): 12 s on 4 vCPUs (Intel Xeon)."]}}